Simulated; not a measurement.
{"formula": "PdSeO3", "space_group": "Pnma", "property": "band gap under pressure", "method": {"name": "r²SCAN, from cells of slightly less and more volume with the shape and atoms relaxed, at 0 K", "program": "dft", "known_error": "In our tests of r²SCAN on nine mostly stiff crystals without moments, the gap's dE/d ln V was on average 1.0 eV from the measured one and its dE/dP 7 meV per GPa, though a soft crystal's error per GPa can be many times that."}, "notes": ["The remaining notes are on the crystal's structure and ground state.", "In our tests on compounds of Rh, Ir, Pd, Pt or Au with oxygen or a halogen, the gap in r²SCAN was typically 30 to 50% narrower than HSE06's, which may itself be too wide."], "caution": "Some of these results are doubtful; see the notes after them.", "values": {"gap_slope_with_pressure_meV_per_GPa": 3.5, "gap_slope_with_log_volume_eV": -0.1, "least_direct_gap_slope_with_log_volume_eV": -2.05, "hydrostatic_bulk_modulus_GPa": 29.7}, "structure": {"cell": {"a": 6.716, "b": 7.009, "c": 5.904}, "sites": [["Pd", "4a", 0, 0, 0], ["Se", "4c", 0.0665, 0.25, 0.4632], ["O", "4c", 0.0756, 0.25, 0.154], ["O", "8d", 0.2081, 0.0571, 0.5177]], "relaxed_in": "r²SCAN", "starting_structure": "a calculated one from the Alexandria database"}, "ground_state": {"method": "r²SCAN", "program": "dft", "energy_above_hull_meV_per_atom": 20, "band_gap_eV": 1.37, "magnetic_order": "none"}, "notes_on_the_results": {"notes": ["With 2% less and more volume (steps of 0.02 in ln V), and the shape and atoms relaxed, the pressure changes by +0.66 and −0.53 GPa, which is a bulk modulus of 29.7 GPa. Each 1% of volume changes a by 0.36%, b by 0.02% and c by 0.62%.", "The r²SCAN gap changes by +2 meV when squeezed and by −2 meV when stretched, so dE/d ln V is −0.10 eV and dE/dP is 3.5 meV per GPa.", "The least direct gap changes by +43 meV when squeezed and by −39 meV when stretched, so its dE/d ln V is −2.05 eV and its dE/dP is 69.0 meV per GPa.", "A slope of under 1 eV in the volume is within the method's error, so even its sign is unsure.", "The remaining notes are on the crystal's structure and ground state.", "The crystal lies 20 meV per atom above another structure of this formula, a measured one (COD 4333283) in space group P2_1/m."]}, "run_times": {"this_property": ["r²SCAN relaxation in a fixed cell, 8 runs (20 atoms, 150 k-points): from 12 s (1 step) to 49 s (6 steps) on 16 vCPUs (Intel Xeon), summing to 3.9 min.", "r²SCAN single point with band energies, 3 runs (20 atoms, 36 k-points, bands at 48 k-points): 11 to 15 s each on 16 vCPUs (Intel Xeon), summing to 38 s.", "Together these used 72 vCPU-minutes."]}}